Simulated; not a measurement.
{"formula": "K3Np2O5F2", "space_group": "Cmcm", "property": "orbital make-up of the electronic states", "method": {"name": "r²SCAN+U (U = 1 eV on Np), with Löwdin's projections of the states", "program": "dft", "known_error": "We haven't tested it with a U on an f shell, and without a U another choice of orbitals often changes a share by 10 to 60% of itself, and typically moves a centre by 0.1 eV, or by 0.3 for an early metal's d and 0.7 for a metal's p."}, "notes": ["The DFT code projects the states on free atoms' orbitals, made orthogonal by Löwdin's method, and our own script averages over energy, so counts and shares are approximate.", "A shell's centre is the mean energy of the middle 80% of its filled states, over all its element's atoms, and its marks are the means around their 10% and 90% points. Its count includes its share of the bonds, so a formally empty shell has one too.", "What a shell has below the lowest energy that is counted, as in the 2s bands of N, O and F, is left out, so its count can be short.", "Energies are from the valence-band top, and states are counted down to −12 eV, or −17 for K 3p. A shell may have gaps between its marks, so its centre is a mean and needn't be a level. Weight in a distant band can pull a mark far out, and the centre too.", "The U lowers the filled states of the shell that it acts on and raises the empty ones, so these figures depend on its size.", "In reality the 5f states of Np are much changed by spin–orbit coupling and by correlation, which are left out, so their figures are only a rough guide.", "The shares of the highest filled and the lowest empty state are means over any states that are degenerate with them. Those within 0.3 eV can differ, since a flatter band nearby can outweigh that state.", "The rest of the states lies in shells that aren't named, such as most elements' outer s, or in no orbital, as between the atoms. Most metals' empty p shells aren't projected on, so their neighbours' counts and shares take in part of that weight.", "The d shell of Np is wide enough to take in part of the neighbours' states, so its weight in the filled states can be too high.", "The remaining notes are on the crystal's structure and ground state.", "The ground state's moments on neptunium are the spins alone, without the orbital moments that spin–orbit coupling brings. The real moments on neptunium, and their order, may be quite different, or they may vanish.", "With spin–orbit coupling a gap in r²SCAN+U is usually too narrow, so it needn't be nearer the real one than the gap without.", "r²SCAN+U can choose the wrong magnetic order, or give one to a crystal that really has none.", "With a U, an order of the f orbitals can distort a crystal far more than it really does."], "caution": "The crystal's structure or ground state is in some doubt; see the notes after the results.", "values": {"filled_shells": {"K 3p": {"electrons_per_atom": 6.0, "centre_eV": -13.38, "lower_mark_eV": -13.5, "upper_mark_eV": -13.2}, "Np 6d": {"electrons_per_atom": 1.5, "centre_eV": -3.92, "lower_mark_eV": -5.0, "upper_mark_eV": -2.6}, "Np 5f": {"electrons_per_atom": 3.7, "centre_eV": -1.31, "lower_mark_eV": -3.4, "upper_mark_eV": -0.1}, "O 2p": {"electrons_per_atom": 4.7, "centre_eV": -2.93, "lower_mark_eV": -4.4, "upper_mark_eV": -1.7}, "F 2p": {"electrons_per_atom": 5.6, "centre_eV": -4.64, "lower_mark_eV": -5.1, "upper_mark_eV": -3.8}}, "shares_within_0.3_eV_of_the_valence_band_top_percent": {"Np 5f": 80, "O 2p": 16, "Np 6d": 1, "F 2p": 1, "the rest": 1}, "shares_within_0.3_eV_of_the_conduction_band_bottom_percent": {"Np 5f": 85, "O 2p": 10, "Np 6d": 2, "the rest": 3}, "shares_of_the_highest_filled_state_percent": {"Np 5f": 76, "O 2p": 22, "F 2p": 1, "the rest": 1}, "shares_of_the_lowest_empty_state_percent": {"Np 5f": 88, "O 2p": 7, "Np 6d": 4, "the rest": 1}, "other_spins_edge_below_the_valence_band_top_eV": 0.08, "other_spins_edge_above_the_conduction_band_bottom_eV": 0.37, "top_and_bottom_have_opposite_spins": true}, "structure": {"cell": {"a": 6.073, "b": 22.672, "c": 6.106}, "sites": [["K", "4c", 0, 0.0626, 0.25], ["K", "4c", 0, 0.2504, 0.25], ["K", "4c", 0, 0.4369, 0.25], ["Np", "4c", 0, 0.6539, 0.25], ["Np", "4c", 0, 0.845, 0.25], ["O", "4c", 0, 0.7503, 0.25], ["O", "16h", 0.2411, 0.3506, 0.507], ["F", "4c", 0, 0.5505, 0.25], ["F", "4c", 0, 0.9478, 0.25]], "relaxed_in": "r²SCAN+U (U = 1 eV on Np)", "starting_structure": "a calculated one from the Alexandria database"}, "ground_state": {"method": "r²SCAN+U", "program": "dft", "energy_above_hull_meV_per_atom": 70, "magnetic_order": "ferrimagnetic"}, "notes_on_the_results": {"notes": ["The highest energy at which K 3p holds most of the states is −13.21 eV, and the next band begins 7.90 eV above that.", "The remaining notes are on the crystal's structure and ground state.", "The crystal's relaxation began in space group I4/mmm with 12 atoms in the primitive cell, and didn't keep that symmetry.", "The electrons with a U may settle in several states, and this is the lowest that a search found in this cell."]}, "run_times": {"this_property": ["r²SCAN+U single point with density of states (24 atoms, 100 k-points, 900-point k-mesh for the density of states, spin-polarised): 10 min on 16 vCPUs (Intel Xeon)."]}}